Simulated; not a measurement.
{"formula": "BiInTe2", "space_group": "R3m", "property": "dielectric response", "method": {"name": "r²SCAN perturbation theory for the field, and r²SCAN+rVV10 finite displacements for the vibrations, at 0 K", "program": "dft", "known_error": "In our tests against measurements, in r²SCAN, electronic permittivities were typically 5% off (81 crystals)."}, "notes": ["HSE06, or a U, can also open a gap in a crystal that is really a metal, and an insulator's response then doesn't apply to it."], "caution": "The crystal's structure or ground state is in some doubt; see the notes after the results.", "values": {"static_permittivity": null, "electronic_permittivity": null, "ionic_permittivity": null, "refractive_index": null, "principal_refractive_indices": null, "birefringence": null, "reflectance_below_the_gap": null, "electronic_polarisability_Å3_per_formula_unit": null, "static_permittivity_tensor": null, "electronic_permittivity_tensor": null, "born_charges_e": null, "infrared_active_frequencies_cm-1": null, "permittivity_that_each_adds": null, "other_optical_frequencies_cm-1": null, "highest_polar_longitudinal_frequency_cm-1": null}, "structure": {"cell": {"a": 4.412, "c": 24.324}, "sites": [["Bi", "3a", 0, 0, 0], ["In", "3a", 0, 0, 0.1724], ["Te", "3a", 0, 0, 0.4075], ["Te", "3a", 0, 0, 0.5879]], "relaxed_in": "r²SCAN+rVV10", "starting_structure": "a calculated one from the Alexandria database"}, "ground_state": {"method": "r²SCAN+rVV10", "program": "dft", "energy_above_hull_meV_per_atom": 90, "magnetic_order": "none"}, "notes_on_the_results": {"notes": ["No permittivity is given. In r²SCAN+rVV10 the crystal has no gap, so it screens a steady field completely.", "The crystal has no gap in r²SCAN+rVV10, and a separate run found one of 0.15 eV in HSE06. Band gap in HSE06, with spin–orbit coupling: none, or under 0.05 eV, against 0.15 eV without it.", "The remaining notes are on the crystal's structure and ground state.", "Another structure of this formula, one built by analogy with a form of TlBiTe₂, in space group R-3m, lies 45 meV per atom below the crystal.", "The ground state's bands, in r²SCAN+rVV10, touch or overlap only slightly, and that functional can close a real gap.", "Spin–orbit coupling takes the ground state's density of states at the Fermi level from 0.00 to 0.02 per eV per atom."]}}